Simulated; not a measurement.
{"formula": "Y10Mn13C18", "space_group": "I-43m", "property": "relaxed structure and formation energy", "method": {"name": "r²SCAN", "program": "dft", "known_error": "On magnetic metals in our tests, it missed measured formation enthalpies by 0.08 eV per atom and volumes by 2% on average. Its competing phases and elements may have used any of our builds. Put on one zero, their energies agreed within 0.13 meV per atom in nine of ten, but about one magnetic run in fifty ended in another state."}, "notes": ["A learned potential took the relaxation's first steps, and DFT finished it. No distortion of lower symmetry was looked for, except any that an order of spins or orbitals brings, so the crystal may be unstable against one.", "The hull is built from a list of measured and predicted phases of these elements, in the same method. Most of those were relaxed by a learned potential and then loosely by DFT, which in a few left the potential's cell as it was.", "In our tests the cohesive energies of 22 transition metals missed by 0.4 eV per atom on average, and a compound carries its elements' errors in proportion.", "A label such as Y1 counts that element's sites, in the structure's order.", "The formation energy is relative to hcp Y (ferromagnetic in r²SCAN, unlike the real metal; the moments lower that metal by about 40 meV per Y atom), antiferromagnetic δ-Mn (lower in r²SCAN than its usual form) and graphite.", "Our list of phases has no other structure of this formula, so none was compared.", "A non-collinear magnetic order, of which none was calculated, may be lower.", "r²SCAN can give a metal moments that are too large, or that the real one lacks, and can choose the wrong order."], "caution": "Some of these results are doubtful; see the notes after them.", "structure": {"cell": {"a": 10.17}, "sites": [["Y", "8c", 0.2053, 0.2053, 0.2053], ["Y", "12d", 0.25, 0.5, 0], ["Mn", "2a", 0, 0, 0], ["Mn", "24g", 0.0782, 0.0782, 0.7377], ["C", "12e", 0.4317, 0, 0], ["C", "24g", 0.2428, 0.2428, 0.4613]], "relaxed_in": "r²SCAN", "before_relaxation": {"source": "a calculated one from the Materials Project", "space_group": "I-43m", "cell": {"a": 10.098}, "sites": [["Y", "8c", 0.2043, 0.2043, 0.2043], ["Y", "12d", 0.25, 0.5, 0], ["Mn", "2a", 0, 0, 0], ["Mn", "24g", 0.0768, 0.0768, 0.743], ["C", "12e", 0.4312, 0, 0], ["C", "24g", 0.2427, 0.2427, 0.4607]]}}, "values": {"formation_energy_eV_per_atom": -0.353, "energy_above_hull_meV_per_atom": 0, "cohesive_energy_eV_per_atom": 5.72, "band_gap_eV": 0.0, "states_at_fermi_level_per_eV_per_atom": 0.1, "unenhanced_sommerfeld_coefficient_mJ_per_K2_per_mol_of_atoms": 0.23, "density_g_per_cm3": 5.74, "volume_Å3_per_atom": 12.83, "magnetic_order": "ferrimagnetic", "kind_of_order_is_decided_in_this_method": false, "net_moment_μB_per_formula_unit": 5.03, "dimensions_of_bonding": 3, "is_polar": false, "nearest_neighbours_Å": {"C–C": 1.39, "Mn–C": 1.87, "Mn–Mn": 2.25, "Y–C": 2.5}, "neighbours": {"Y1": "6 C (3 at 2.59 and 3 at 2.66 Å), 10 Mn (3 at 3.13, 6 at 3.21 and 1 at 3.62 Å) and 6 Y at 3.68 Å [YC₆ octahedron, angles 72 to 110°]", "Y2": "8 C (4 at 2.50 and 4 at 2.64 Å), 4 Mn at 3.09 Å and 8 Y (4 at 3.60 and 4 at 3.68 Å)", "Mn1": "12 Mn at 2.89 Å and 4 Y at 3.62 Å", "Mn2": "3 C (2 at 1.87 and 1 at 2.06 Å), 4 Mn (1 at 2.25, 2 at 2.65 and 1 at 2.89 Å) and 5 Y (2 at 3.09, 1 at 3.13 and 2 at 3.21 Å)", "C1": "1 C at 1.39 Å, 2 Mn at 2.06 Å and 4 Y at 2.64 Å", "C2": "2 Mn at 1.87 Å (90° apart) and 4 Y (2 at 2.50, 1 at 2.59 and 1 at 2.66 Å)"}, "lowest_mixture_of_other_formulas": [{"formula": "Y11Mn12C18", "space_group": "I-43m", "share_of_atoms": 0.647, "formation_energy_eV_per_atom": -0.371, "structure_is_by_analogy": true}, {"formula": "YMnC2", "space_group": "Amm2", "share_of_atoms": 0.281, "formation_energy_eV_per_atom": -0.359, "structure_is_by_analogy": true}, {"formula": "Mn4C", "space_group": "Pm-3m", "share_of_atoms": 0.072, "formation_energy_eV_per_atom": -0.076, "structure_is_from": "our own calculations"}], "energy_above_that_mixture_meV_per_atom": -6}, "notes_on_the_results": {"notes": ["The states at the Fermi level are averaged over about 0.1 eV. Its bands overlap so little that this average may be what gives it most of them, so they and the Sommerfeld coefficient are only rough.", "Through its 6 C, Y1 shares edges with 6 Y and 3 Mn, and corners with 6 Y (Y–C–Y 175°) and 6 Mn. Through its 8 C, Y2 shares faces with 4 Y, edges with 6 Y and 4 Mn, and corners with 8 Mn. Through its 3 C, Mn2 shares edges with 3 Y, and corners with 6 Y and 3 Mn (Mn–C–Mn 66 to 90°).", "The relaxed crystal is itself among the listed phases, one from the Materials Project, and the Materials Project or the COD lists a sample in its space group.", "The magnetic order is undecided, since most of the net moment is that of Mn spins, alone or in chains or layers, on which the other spins' couplings largely cancel, and no order was obtained that differs only in that these alternate.", "In its magnetic order, a distortion shifts atoms by up to 0.06 Å, which is averaged out in the structure that is given.", "It has no gap, as the valence and conduction bands overlap, by at least 0.07 eV."]}, "run_times": {"relaxation_and_ground_state": ["The learned potential PET-OMat, first guess at the structure, which DFT may not use (41 atoms): 12 s on 4 vCPUs (AMD EPYC).", "r²SCAN single point (41 atoms, 3×3×3 k-mesh, spin-polarised): 41 s on 4 vCPUs (AMD EPYC).", "r²SCAN single point, 44 runs (spin-polarised): from 28 s (41 atoms, 5×5×5 k-mesh, light settings) to 6.5 min (82 atoms, 64 k-points, light settings) on 16 vCPUs (AMD EPYC), summing to 74 min.", "r²SCAN single point, 2 runs (82 atoms, spin-polarised): 4.5 min (108 k-points) and 4.9 min (100 k-points) on 32 vCPUs (AMD EPYC).", "r²SCAN relaxation, 11 runs (spin-polarised): from 64 s (41 atoms, 4×4×4 k-mesh, 8 steps) to 11 min (82 atoms, 48 k-points, 7 steps) on 16 vCPUs (AMD EPYC), summing to 50 min.", "r²SCAN single point, with its SCF unconverged, 15 runs (41 atoms, 5×5×5 k-mesh, spin-polarised, light settings): 9.1 to 28 min each on 16 vCPUs (AMD EPYC), summing to 4.1 h.", "r²SCAN single point, 15 runs (41 atoms, 5×5×5 k-mesh, spin-polarised, light settings): 8.7 to 29 min each on 32 vCPUs, summing to 3.6 h.", "r²SCAN single point, 8 runs (41 atoms, 5×5×5 k-mesh, spin-polarised, light settings): 4.3 to 20 min each on 16 vCPUs (AMD EPYC), summing to 74 min.", "r²SCAN relaxation (41 atoms, 5×5×5 k-mesh, spin-polarised, 2 steps): 9.4 min on 16 vCPUs (AMD EPYC).", "r²SCAN single point with band energies, 3 runs (41 atoms, 6×6×6 k-mesh, spin-polarised): from 1.9 min (bands at 22 k-points) to 3.8 min (bands at 99 k-points) on 16 vCPUs (AMD EPYC), summing to 8.0 min.", "Together these used 241 vCPU-hours."]}}